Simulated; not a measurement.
{"series": "Guests put into the same voids of amorphous W₅₀Si₂₀N₃₀, in which only the guest changes", "guest": "Zn", "host": "amorphous W₅₀Si₂₀N₃₀", "what": "One extra Zn atom, put in turn into each cell's roomiest void and the roomiest that lies 4.5 Å or more from that, and the lowest way that was found out of the place in which it comes to rest. That can be the site of a host atom, which it has pushed away. These are single hops, often uphill or with neighbours moving too, and not a path across the film.", "method": "Plane-wave PAW DFT in our DFT code, in neutral cells at the host's own lattice, with a Gaussian smearing of 0.1 eV and no vibrational terms. r²SCAN relaxed the atoms to about 0.025 eV/Å, and ran climbing-image elastic bands to 0.06, at the one k-point (¼, ¼, ¼) and without the program's default test that a top has only one unstable direction. Its energies are single points with a search for lower electronic states, on a shifted 2×2×2 mesh, with a smooth cutoff centred on 510 eV, and are extrapolated to no smearing. PBEsol and RPBE have the same structures, scaled to the host's volume in that functional, with no relaxation or search of their own, so a very low barrier can come out negative. They start from r²SCAN's state, or for a foreign guest from V to Ni afresh, with a moment on it.", "search": "The learned potential PET-MAD-S 1.6 let the guest fall, up to six times, to any lower state that it found within 2 Å or behind a barrier under 0.3 eV. It then pulled it in up to 16 directions until it rested in a well 2 Å or more away, and relaxed up to six of those paths. r²SCAN ran up to four of the lowest. From r²SCAN's start, another learned potential then made bands to up to 32 points around the guest, and r²SCAN ran up to three of the lowest. Where r²SCAN met a lower start, both searches proposed again from there, for up to six rounds in all. r²SCAN's lowest band from the last start that moves the guest 1.8 Å or more is given, with any that ends in a well preferred. In 2 of the voids a like guest's result pointed to a much lower path or site, so its path, or its whole structure with this guest in its place, was tried too, with more rounds from any lower start. ", "definitions": "The solution energy is the cell's with the guest, less the host's and that of an atom of the guest's element. Where the host relaxed to a lower state once the guest was taken out, that state is the reference (host_settled_by_eV). The barrier is the path's top over its start, and the top over the element is the sum of those two. Any settling of the glass along the path counts in its top and end. An element's reference is its crystal, relaxed in each functional: hexagonal close-packed Zn. A rate is (kT/h) exp(−barrier/kT), with that prefactor assumed, for a guest that is already at the start. It ignores the hop back, and so is no rate of diffusion. Neighbours lie within 0.45 Å of the sum of the two covalent radii. Charges and volumes are Bader's, and are null where the program warned of unstable basins at or beside the guest, and for Be, whose charges proved erratic. Moments are Hirshfeld's, and in a host that is otherwise no magnet a small one on the cell alone may be an artefact. atoms_near lists those within 3.6 Å of the guest, by their x, y and z from it in Å. band is at the one k-point, and gives each image's distance of the guest from its start in Å, and its energy in eV. Of the other bands, an unfinished one was usually stopped as too high, so its top is no saddle, and one to no well ends under 0.05 eV below its top. band's_warnings are the program's own codes. estimated_change_at_a_relaxed_volume_eV comes from the pressures and the bulk modulus, and isn't included in any value.", "lab_check": "This missed its check. It rests on three loose measurements of Cu's activation energy, with a mark of 25% on average. The last probably includes the energy of solution, and our mean top over the element is 58% under it. We found no value that we could use for amorphous Ta–N, Ta–Si–N, Ti–Si–N, W–N or a carbide. In 32 scored cases in metallic glasses the same barrier was on average 53% off, and too low in all. So these single hops' barriers and rates shouldn't be taken for those of long-range diffusion. No solution energy was checked.", "known_errors": "Sites differ, so in nitrides and carbides a case's mean solution energy has a standard error of about 0.24 eV (34% of its typical size), and its mean barrier one of 0.23 eV (18%). In other hosts those are 0.16 eV (26%) and 0.18 eV (16%). A missed path leaves a barrier too high, and a missed site leaves a solution energy too high and usually its barrier too low. A settling of the glass that no run exposed counts as binding, and leaves a solution energy too low. The later rounds of the search lowered the first round's top by over 0.1 eV in 161 of 791 voids. In 5% of hops the motion across the top is chiefly the host's, so the barrier of the guest's own step may differ. In 15 cases, a search twice as hard from another seed moved 90 solution energies by a mean of 0.24 eV (31% of their mean size): 22 down and 14 up by over 0.1 eV, and at worst by 2.0. It moved 88 barriers by a mean of 0.29 eV (22% of their mean size): 22 down and 24 up by over 0.1 eV, and at worst by 2.5. It moved those 15 cases' mean barriers by a mean of 0.16 eV (12% of their mean size). Going from the one k-point to the mesh moved 1309 barriers of voids and vacancies by a mean of 0.05 eV (5% of their mean size), and a 3×3×3 mesh then moved 16 voids' barriers by a mean of 0.02 eV (1% of their mean size). VASP's r²SCAN, on the same structures, differed from 23 barriers by a mean of 0.005 eV (0.5% of their mean size). The test of a top's order left 13 voids' barriers unchanged, 12 of them in metallic glasses. Three more, in trial cells of nitrides, gave no comparison, as the repeat found a lower start. No larger cell was tried.", "note": "These cells have only 0.4 to 0.9 N beside each Si, against 2.2 to 3.2 in our W–Si–N glasses with more N. So fast a quench may leave too few Si–N bonds, and the effect on these values is untested.", "the_host": {"cells": "3 periodic cells with no surface, chosen from four or five for a low energy and no strong Bragg peak, though so small a cell can be partly ordered or demixed. Learned potentials quenched them from the melt (NEP89, under 1 GPa, at about 8 and 30 K/ps; PET-MAD-S 1.6 at about 200 K/ps), with springs to keep hot anions from pairing. The learned PET-MAD-S 1.6 annealed each briefly and kept whichever of 340 or more local disturbances, swaps of unlike atoms among them, lowered it, and r²SCAN relaxed it to about zero stress. Such a glass can still settle further, and a deposited film can be more porous, less pure or crystalline.", "atoms_in_a_cell": {"N": 33, "Si": 22, "W": 55}, "in_r²SCAN_without_spin": {"density_g_cm3": 13.04, "one_cell's_rough_bulk_modulus_GPa": 250, "states_at_the_Fermi_level_per_eV_and_atom": 0.35, "mean_Bader_charges_e": {"N": -1.6, "Si": 0.22, "W": 0.87}}}, "over_the_voids": {"solution_energy_eV": {"count": 6, "mean": {"r²SCAN": 0.56, "PBEsol": 0.42, "RPBE": 0.69}, "r²SCAN's_range": [0.09], "r²SCAN's_standard_error": 0.17, "methods'_agreement_beyond_0.05_eV": {"on_each_member's_sign": {"agree": 5, "disagree": 1}, "on_each_pair's_order": {"agree": 12, "disagree": 2, "too_close_to_tell": 1}}}, "barrier_eV": {"count": 6, "mean": {"r²SCAN": 1.53, "PBEsol": 1.58, "RPBE": 1.45}, "r²SCAN's_range": [1.98], "r²SCAN's_standard_error": 0.11, "methods'_agreement_beyond_0.05_eV": {"on_each_member's_sign": {"agree": 6, "disagree": 0}, "on_each_pair's_order": {"agree": 9, "disagree": 4, "too_close_to_tell": 2}}}, "top_over_the_element_eV": {"count": 6, "mean": {"r²SCAN": 2.09, "PBEsol": 2.01, "RPBE": 2.14}, "r²SCAN's_range": [1.59], "r²SCAN's_standard_error": 0.16, "methods'_agreement_beyond_0.05_eV": {"on_each_member's_sign": {"agree": 6, "disagree": 0}, "on_each_pair's_order": {"agree": 13, "disagree": 1, "too_close_to_tell": 1}}}}, "voids": [{"cell": 1, "doubts": ["Some of these results are doubtful; see the notes after them."], "solution_energy_eV": {"r²SCAN": 0.86, "PBEsol": 0.71, "RPBE": 0.92}, "end_over_start_eV": {"PBEsol": 1.26, "RPBE": 1.13}, "log10_of_the_hop's_rate_per_s": {"100 °C": {"r²SCAN": -3.6, "PBEsol": -4.8, "RPBE": -3.2, "spread": 1.6}, "400 °C": {"r²SCAN": 4.0, "PBEsol": 3.3, "RPBE": 4.2, "spread": 0.9}}, "in_r²SCAN": {"start's_distance_from_the_void_Å": 0.2, "at_the_start": {"neighbours": {"N": {"count": 2, "shortest_Å": 2.21, "mean_Å": 2.24}, "Si": {"count": 3, "shortest_Å": 2.56, "mean_Å": 2.6}, "W": {"count": 7, "shortest_Å": 2.55, "mean_Å": 2.86}}, "charge_e": 0.42, "volume_Å³": 10.7, "moment_μB": 0.0}, "host_atoms_displaced_over_1_Å_at_the_start": {}, "rise_in_the_cell's_pressure_on_insertion_GPa": 1.74, "estimated_change_at_a_relaxed_volume_eV": {"solution_energy": -0.05, "barrier": -0.08}, "at_the_top": {"neighbours": {"Si": {"count": 2, "shortest_Å": 2.33, "mean_Å": 2.38}, "W": {"count": 7, "shortest_Å": 2.43, "mean_Å": 2.72}}, "charge_e": -0.16, "volume_Å³": 12.1, "moment_μB": 0.0}, "moving_most_across_the_top": "N, 3.9 Å from the guest", "at_the_end": {"neighbours": {"Si": {"count": 2, "shortest_Å": 2.33, "mean_Å": 2.4}, "W": {"count": 7, "shortest_Å": 2.45, "mean_Å": 2.72}}, "charge_e": -0.16, "volume_Å³": 12.4, "moment_μB": 0.0}, "jump_Å": 2.39, "neighbours_left_behind": 9, "other_atoms_that_moved_over_1_Å": ["W 1.0"], "band": [[0.0, 0.0], [0.6, 0.28], [1.4, 0.52], [1.4, 0.68], [1.5, 0.53], [1.9, 1.0], [2.4, 0.96], [2.4, 1.23], [2.4, 1.16]], "other_bands'_tops_eV": ["1.53 (unfinished)", "2.03 (unfinished)", "2.17 (unfinished)", "2.23 (unfinished)"], "proposed_paths_that_gave_no_band": 1, "moved_with_spin": false, "rise_in_the_cell's_pressure_from_start_to_top_GPa": 1.07}, "notes_on_the_results": {"doubts": ["The motion across the top is chiefly that of other atoms, so the barrier of the hopping atom's own step may differ.", "The end lies under 0.05 eV below the top, on the band or in the single points, so the guest may fall straight back."]}}, {"cell": 1, "doubts": ["Some of these results are doubtful; see the notes after them."], "solution_energy_eV": {"r²SCAN": 0.31, "RPBE": 0.65}, "barrier_eV": {"r²SCAN": 1.58, "PBEsol": 1.26, "RPBE": 1.37}, "top_over_the_element_eV": {"r²SCAN": 1.9, "PBEsol": 1.64, "RPBE": 2.02}, "end_over_start_eV": {"r²SCAN": 1.02, "PBEsol": 0.85, "RPBE": 0.88}, "log10_of_the_hop's_rate_per_s": {"100 °C": {"r²SCAN": -8.5, "PBEsol": -4.1, "RPBE": -5.6, "spread": 4.4}, "400 °C": {"r²SCAN": 1.3, "PBEsol": 3.8, "RPBE": 2.9, "spread": 2.5}}, "host_settled_by_eV": {"r²SCAN": 1.08}, "in_r²SCAN": {"start's_distance_from_the_void_Å": 0.2, "at_the_start": {"neighbours": {"N": {"count": 3, "shortest_Å": 2.02, "mean_Å": 2.07}, "Si": {"count": 2, "shortest_Å": 2.43, "mean_Å": 2.5}, "W": {"count": 4, "shortest_Å": 2.52, "mean_Å": 2.73}}, "charge_e": 0.71, "volume_Å³": 9.9, "moment_μB": 0.0}, "host_atoms_displaced_over_1_Å_at_the_start": {"W": 1}, "rise_in_the_cell's_pressure_on_insertion_GPa": 1.58, "estimated_change_at_a_relaxed_volume_eV": {"solution_energy": -0.01, "barrier": 0.02}, "at_the_top": {"neighbours": {"N": {"count": 2, "shortest_Å": 1.94, "mean_Å": 2.13}, "Si": {"count": 3, "shortest_Å": 2.42, "mean_Å": 2.48}, "W": {"count": 4, "shortest_Å": 2.46, "mean_Å": 2.77}}, "charge_e": 0.58, "volume_Å³": 10.6, "moment_μB": 0.0}, "moving_most_across_the_top": "the guest", "at_the_end": {"neighbours": {"N": {"count": 1, "shortest_Å": 1.91, "mean_Å": 1.91}, "Si": {"count": 2, "shortest_Å": 2.28, "mean_Å": 2.5}, "W": {"count": 6, "shortest_Å": 2.61, "mean_Å": 2.92}}, "charge_e": 0.33, "volume_Å³": 11.9, "moment_μB": 0.0}, "jump_Å": 2.76, "neighbours_left_behind": 6, "other_atoms_that_moved_over_1_Å": ["Si 2.0"], "band": [[0.0, 0.0], [0.0, 0.51], [0.1, 0.83], [0.8, 1.55], [2.0, 1.36], [2.4, 1.35], [2.8, 1.23], [2.8, 1.02]], "other_bands'_tops_eV": ["1.64", "2.17", "2.24 (to no well)", "2.02 (unfinished)", "1.73 (unfinished)"], "proposed_paths_that_gave_no_band": 1, "moved_with_spin": false, "rise_in_the_cell's_pressure_from_start_to_top_GPa": -0.77}, "notes_on_the_results": {"doubts": ["The host settled by 1.1 eV around this guest, so its cell is no longer quite the one that other guests met."]}}, {"cell": 2, "solution_energy_eV": {"r²SCAN": 0.09, "PBEsol": -0.16, "RPBE": 0.18}, "barrier_eV": {"r²SCAN": 1.5, "PBEsol": 1.79, "RPBE": 1.47}, "top_over_the_element_eV": {"r²SCAN": 1.59, "PBEsol": 1.63, "RPBE": 1.65}, "end_over_start_eV": {"r²SCAN": 1.42, "PBEsol": 1.75, "RPBE": 1.44}, "log10_of_the_hop's_rate_per_s": {"100 °C": {"r²SCAN": -7.4, "PBEsol": -11.3, "RPBE": -7.0, "spread": 4.3}, "400 °C": {"r²SCAN": 1.9, "PBEsol": -0.3, "RPBE": 2.1, "spread": 2.4}}, "in_r²SCAN": {"start's_distance_from_the_void_Å": 1.0, "at_the_start": {"neighbours": {"Si": {"count": 3, "shortest_Å": 2.49, "mean_Å": 2.57}, "W": {"count": 5, "shortest_Å": 2.64, "mean_Å": 2.84}}, "charge_e": 0.13, "volume_Å³": 13.3, "moment_μB": 0.0}, "host_atoms_displaced_over_1_Å_at_the_start": {}, "rise_in_the_cell's_pressure_on_insertion_GPa": 0.54, "estimated_change_at_a_relaxed_volume_eV": {"solution_energy": -0.01, "barrier": -0.08}, "at_the_top": {"neighbours": {"Si": {"count": 2, "shortest_Å": 2.29, "mean_Å": 2.3}, "W": {"count": 6, "shortest_Å": 2.47, "mean_Å": 2.97}}, "charge_e": 0.11, "volume_Å³": 14.9, "moment_μB": 0.0, "atoms_near": "Si 1.39 0.18 1.81; Si -1.42 1.81 0.04; W -0.45 -2.27 -0.85; W -2.79 -0.19 -0.63; W -0.13 2.21 2.06; N 1.59 -2.45 -1.04; W 1.51 -2.49 1.09; Si -2.48 0.72 1.77; W -1.55 -2.23 1.57; W 2.44 2.00 0.60; N -1.87 -0.62 2.70; N 2.97 1.23 -1.10; Si 0.87 2.32 -2.57"}, "moving_most_across_the_top": "the guest", "at_the_end": {"neighbours": {"Si": {"count": 3, "shortest_Å": 2.25, "mean_Å": 2.44}, "W": {"count": 5, "shortest_Å": 2.47, "mean_Å": 2.76}}, "charge_e": -0.03, "volume_Å³": 14.4, "moment_μB": 0.0}, "jump_Å": 2.2, "neighbours_left_behind": 5, "other_atoms_that_moved_over_1_Å": ["Si 1.1"], "band": [[0.0, 0.0], [0.2, 0.06], [0.4, 0.26], [0.6, 0.53], [0.9, 1.0], [1.3, 1.43], [1.7, 1.54], [1.9, 1.51], [2.2, 1.48]], "other_bands'_tops_eV": ["1.60", "1.60", "1.85 (unfinished)", "2.01 (unfinished)", "2.07 (unfinished)"], "moved_with_spin": false, "rise_in_the_cell's_pressure_from_start_to_top_GPa": 1.52}}, {"cell": 2, "took_the_site_of_a_host_atom": "W", "doubts": ["Some of these results are doubtful; see the notes after them."], "solution_energy_eV": {"PBEsol": 0.32, "RPBE": 0.56}, "barrier_eV": {"r²SCAN": 1.53, "PBEsol": 1.6, "RPBE": 1.37}, "top_over_the_element_eV": {"PBEsol": 1.92, "RPBE": 1.94}, "end_over_start_eV": {"r²SCAN": 0.88, "PBEsol": 0.86, "RPBE": 0.73}, "log10_of_the_hop's_rate_per_s": {"100 °C": {"r²SCAN": -7.8, "PBEsol": -8.8, "RPBE": -5.7, "spread": 3.1}, "400 °C": {"r²SCAN": 1.7, "PBEsol": 1.1, "RPBE": 2.9, "spread": 1.8}}, "in_r²SCAN": {"start's_distance_from_the_void_Å": 1.9, "at_the_start": {"neighbours": {"N": {"count": 3, "shortest_Å": 1.93, "mean_Å": 2.04}, "W": {"count": 7, "shortest_Å": 2.65, "mean_Å": 2.95}}, "charge_e": 0.89, "volume_Å³": 10.0, "moment_μB": 0.0}, "host_atoms_displaced_over_1_Å_at_the_start": {"N": 1, "Si": 2, "W": 1}, "rise_in_the_cell's_pressure_on_insertion_GPa": 0.69, "estimated_change_at_a_relaxed_volume_eV": {"solution_energy": -0.01, "barrier": -0.01}, "at_the_top": {"neighbours": {"N": {"count": 3, "shortest_Å": 1.94, "mean_Å": 2.01}, "Si": {"count": 1, "shortest_Å": 2.67, "mean_Å": 2.67}, "W": {"count": 4, "shortest_Å": 2.61, "mean_Å": 2.85}}, "charge_e": 0.88, "volume_Å³": 10.5, "moment_μB": 0.0}, "moving_most_across_the_top": "W, 3.5 Å from the guest", "at_the_end": {"neighbours": {"N": {"count": 3, "shortest_Å": 1.9, "mean_Å": 2.01}, "Si": {"count": 1, "shortest_Å": 2.43, "mean_Å": 2.43}, "W": {"count": 6, "shortest_Å": 2.91, "mean_Å": 3.11}}, "charge_e": 0.91, "volume_Å³": 10.7, "moment_μB": 0.0}, "jump_Å": 2.11, "neighbours_left_behind": 6, "other_atoms_that_moved_over_1_Å": ["W 2.4", "Si 1.5"], "band": [[0.0, 0.0], [0.2, 0.2], [0.6, 0.6], [0.7, 1.22], [0.9, 1.31], [0.9, 1.56], [0.9, 1.3], [0.9, 0.79], [1.3, 0.75], [2.0, 0.84], [2.1, 0.83]], "band's_warnings": ["neb_end_point"], "other_bands'_tops_eV": ["1.61", "1.64", "1.72", "2.09 (unfinished)", "2.49 (unfinished)", "3.50 (unfinished)"], "moved_with_spin": false, "rise_in_the_cell's_pressure_from_start_to_top_GPa": 0.36}, "notes_on_the_results": {"doubts": ["The motion across the top is chiefly that of other atoms, so the barrier of the hopping atom's own step may differ."]}}, {"cell": 3, "solution_energy_eV": {"r²SCAN": 0.5, "PBEsol": 0.19, "RPBE": 0.45}, "barrier_eV": {"r²SCAN": 1.98, "PBEsol": 2.14, "RPBE": 1.97}, "top_over_the_element_eV": {"r²SCAN": 2.47, "PBEsol": 2.34, "RPBE": 2.42}, "end_over_start_eV": {"r²SCAN": 1.7, "PBEsol": 1.79, "RPBE": 1.72}, "log10_of_the_hop's_rate_per_s": {"100 °C": {"r²SCAN": -13.8, "PBEsol": -16.1, "RPBE": -13.7, "spread": 2.4}, "400 °C": {"r²SCAN": -1.7, "PBEsol": -2.9, "RPBE": -1.6, "spread": 1.3}}, "in_r²SCAN": {"start's_distance_from_the_void_Å": 1.1, "at_the_start": {"neighbours": {"N": {"count": 1, "shortest_Å": 2.0, "mean_Å": 2.0}, "Si": {"count": 1, "shortest_Å": 2.58, "mean_Å": 2.58}, "W": {"count": 5, "shortest_Å": 2.59, "mean_Å": 2.74}}, "charge_e": 0.42, "volume_Å³": 11.8, "moment_μB": 0.0}, "host_atoms_displaced_over_1_Å_at_the_start": {"N": 2, "W": 1}, "rise_in_the_cell's_pressure_on_insertion_GPa": 1.61, "estimated_change_at_a_relaxed_volume_eV": {"solution_energy": -0.06, "barrier": -0.11}, "at_the_top": {"neighbours": {"N": {"count": 2, "shortest_Å": 2.08, "mean_Å": 2.1}, "Si": {"count": 1, "shortest_Å": 2.57, "mean_Å": 2.57}, "W": {"count": 5, "shortest_Å": 2.41, "mean_Å": 2.55}}, "charge_e": 0.17, "volume_Å³": 12.4, "moment_μB": 0.0}, "moving_most_across_the_top": "the guest", "at_the_end": {"neighbours": {"N": {"count": 2, "shortest_Å": 2.0, "mean_Å": 2.15}, "Si": {"count": 1, "shortest_Å": 2.33, "mean_Å": 2.33}, "W": {"count": 7, "shortest_Å": 2.44, "mean_Å": 2.74}}, "charge_e": 0.32, "volume_Å³": 10.6, "moment_μB": 0.0}, "jump_Å": 3.08, "neighbours_left_behind": 4, "other_atoms_that_moved_over_1_Å": [], "band": [[0.0, 0.0], [0.3, 0.16], [0.7, 0.85], [1.2, 1.43], [1.6, 1.81], [2.1, 1.93], [2.7, 1.78], [3.1, 1.65]], "other_bands'_tops_eV": ["1.98", "2.38", "3.19 (unfinished)", "2.46 (unfinished)"], "moved_with_spin": false, "rise_in_the_cell's_pressure_from_start_to_top_GPa": 1.22}}, {"cell": 3, "solution_energy_eV": {"PBEsol": 1.1, "RPBE": 1.38}, "barrier_eV": {"PBEsol": 1.38, "RPBE": 1.33}, "top_over_the_element_eV": {"PBEsol": 2.49, "RPBE": 2.71}, "end_over_start_eV": {"PBEsol": 0.47, "RPBE": 0.39}, "log10_of_the_hop's_rate_per_s": {"100 °C": {"r²SCAN": -5.3, "PBEsol": -5.8, "RPBE": -5.1, "spread": 0.7}, "400 °C": {"r²SCAN": 3.1, "PBEsol": 2.8, "RPBE": 3.2, "spread": 0.4}}, "in_r²SCAN": {"start's_distance_from_the_void_Å": 0.2, "at_the_start": {"neighbours": {"N": {"count": 2, "shortest_Å": 2.23, "mean_Å": 2.28}, "Si": {"count": 2, "shortest_Å": 2.28, "mean_Å": 2.51}, "W": {"count": 7, "shortest_Å": 2.49, "mean_Å": 2.68}}, "charge_e": 0.01, "volume_Å³": 11.0, "moment_μB": 0.0}, "host_atoms_displaced_over_1_Å_at_the_start": {}, "rise_in_the_cell's_pressure_on_insertion_GPa": 1.76, "estimated_change_at_a_relaxed_volume_eV": {"solution_energy": -0.07, "barrier": -0.04}, "at_the_top": {"neighbours": {"N": {"count": 1, "shortest_Å": 2.26, "mean_Å": 2.26}, "Si": {"count": 2, "shortest_Å": 2.2, "mean_Å": 2.39}, "W": {"count": 7, "shortest_Å": 2.49, "mean_Å": 2.77}}, "charge_e": 0.09, "volume_Å³": 11.2, "moment_μB": 0.0, "atoms_near": "Si 2.02 0.79 -0.34; N -0.05 -2.06 -0.91; W 0.34 -2.21 1.11; N -0.57 2.30 0.81; W -1.75 1.60 -0.83; N -2.16 -0.44 -1.23; Si -2.29 -1.13 0.45; W -1.67 0.81 1.90; W 1.98 -1.55 -1.13; W 0.69 0.90 -2.71; W -0.80 -1.27 -2.61; W 0.70 2.86 -0.74; W 0.89 -0.28 3.22; W 0.86 2.37 2.28; Si -1.21 -1.39 3.00"}, "moving_most_across_the_top": "the guest", "at_the_end": {"neighbours": {"Si": {"count": 1, "shortest_Å": 2.2, "mean_Å": 2.2}, "W": {"count": 8, "shortest_Å": 2.46, "mean_Å": 2.71}}, "charge_e": -0.22, "volume_Å³": 12.4, "moment_μB": 0.0}, "jump_Å": 2.12, "neighbours_left_behind": 8, "other_atoms_that_moved_over_1_Å": ["Si 1.9"], "band": [[0.0, 0.0], [0.2, 0.32], [0.3, 1.11], [0.5, 1.37], [1.1, 1.14], [1.6, 0.81], [2.1, 0.34]], "other_bands'_tops_eV": ["1.40", "1.88", "1.90", "2.77 (unfinished)", "3.30 (unfinished)"], "proposed_paths_that_gave_no_band": 2, "moved_with_spin": false, "rise_in_the_cell's_pressure_from_start_to_top_GPa": 0.47}}], "run_times": ["a search for paths on the learned potential PET-MAD-S 1.6 (111 atoms): 3,015 s on 16 vCPUs (AMD EPYC).", "r²SCAN relaxations and elastic bands in our DFT code, for a guest in a void, 19 runs (111 atoms): 13 to 154 s each on one H100.", "searches for saddles and their ends with a learned potential, and not DFT, 7 runs (111 atoms): 29 to 109 s each on one shared H100.", "searches for lower electronic states, and single points in r²SCAN, PBEsol and RPBE, in our DFT code, 7 runs (110 to 111 atoms): 28 to 92 s each on one H100.", "a search for paths on the learned potential PET-MAD-S 1.6, 4 runs (111 atoms): 1,312 to 3,163 s each on 4 vCPUs (AMD EPYC, Intel Xeon).", "r²SCAN relaxation of an element's crystal in our DFT code (2 atoms): 9 s on 8 vCPUs (AMD EPYC).", "PBEsol relaxation of an element's crystal in our DFT code (2 atoms): 6 s on 8 vCPUs (AMD EPYC).", "RPBE relaxation of an element's crystal in our DFT code (2 atoms): 7 s on 8 vCPUs (AMD EPYC).", "searches for lower electronic states, and single points in r²SCAN, PBEsol and RPBE, in our DFT code, 3 runs (110 atoms): 29 to 40 s each on one H200."]}